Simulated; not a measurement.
{"step": "Ir(hfac)(CO)2* + O* → Ir(CO)2* + CF3C(O)2CHC(CF3)O*", "abbreviations": {"hfac": "hexafluoroacetylacetonate, C5HO2F6"}, "face": "Ir(111)", "about": "Part of a network of reactions for the thermal atomic layer deposition of Ir on itself. The slab was cut from the crystal at rev-vdW-DF2's lattice (a = 3.859 Å), and is 11.1 Å thick, with its lowest 67% of atoms held. In rev-vdW-DF2's tests of this slab with Cl, CO and an adatom, a finer k-mesh than the energies' moved an energy of adsorption by up to 0.02 eV (1.0%), a wider cell (where the site was the same) by 0.05 eV (2.3%), and more held layers by 0.06 eV (2.9%), where the percentages are of those energies' mean size.", "method": "Plane-wave PAW DFT in our DFT code. rev-vdW-DF2 made the structures and vibrations, from starts that learned potentials proposed, and r²SCAN+rVV10, optB88-vdW and RPBE are single points on those structures. optB88-vdW is close kin to rev-vdW-DF2, so their agreement shows little, and RPBE has no dispersion, so it binds large fragments too weakly. A star marks what is adsorbed. Each fragment is alone in its cell on a clean face, where a film that grows is crowded and rough. Energies are electronic, with no zero-point energy unless they say so. The slab is Ir150, with its lowest 100 atoms held, in a cell of 1.61 nm² by 30 Å, with a dipole correction. Its k-mesh is 2×2 shifted for structures and 3×3 shifted for energies, which are extrapolated from a Gaussian smearing of 0.2 eV. Each energy had a search for lower electronic states. rev-vdW-DF2's also tested for a magnet, and the other methods have spin only where it found one. Wavenumbers are with the slab held still, so by the reduced mass the stretch of a bond to one of its atoms is too low, by up to about half where that atom is much the lighter. Reactants and products are each at their lowest found, and apart, from runs that aren't among those timed here. For a metal complex that any cycle doses, a whole silane, H2, O2, O3 and N2O, that is only among the forms in which it lands from the gas. Atoms count as bonded within 1.22 times the sum of their covalent radii plus 0.1 Å, and hollows of different stacking aren't told apart.", "search": "The learned potential PET-MAD began 64 scans, and refined the lowest. Another learned potential climbed from 32 copies of the lowest tops. DFT tried 1 of the lowest paths, and a lower one may exist. Moves between sites and conformers are taken to be faster than the step. One calculator jumped between all these structures, which is the likely cause of any warning on its trajectory's energy.", "known_errors": ["Against 15 barriers of small molecules on Ru, Rh, Ir and NiAl, derived from measurements (three are those of functionals that match molecular beams, one of them RPBE), the mean absolute error was 0.41 eV (46% of the mean size) in rev-vdW-DF2, 0.50 (55%) in r²SCAN+rVV10, 0.35 (39%) in optB88-vdW and 0.16 (18%) in RPBE. On average rev-vdW-DF2 put the 7 from the gas 0.56 eV (77%) too low, the 5 splittings on the surface 0.29 eV (31%) too low and the 3 recombinations 0.28 eV (22%) too high. In rev-vdW-DF2, 29 differences between them of over 0.2 eV (0.87 on average) were 58% off, and 86% had the right sign. So rev-vdW-DF2 missed our pass mark (0.2 eV and 25%, with differences under 50% off and 85% right in sign). RPBE met it. Trends between faces are barely tested. No measured case had a halogen, a precursor or a large ligand, or was on Mo or a silicide.", "In all 26 whole reactions that were checked against tabulated enthalpies (of metal halides, carbonyls and RuO₄), all four methods put the way from the gaseous precursor to the film too far uphill, by a mean 1.6 to 1.9 eV a molecule (47% to 57% of the mean size). Their spread doesn't show this error, and how it's shared among the steps is unknown.", "A random 162 steps were searched again on PET-MAD alone, about three times as hard and from another seed. In rev-vdW-DF2 its top was over 0.1 eV lower (about 14% of a typical barrier) in 24, and that much higher in 11. Only 10 of the lower ones were converged saddles that lead to the products, and those were at most 0.5 eV lower.", "As a test of the program alone, VASP made r²SCAN+rVV10 single points on the same structures for 1099 steps of smaller fragments without spin. Its barriers differed from our DFT code's by a mean 0.004 eV (0.6% of their mean size), and by at most 0.03."], "outcome": "On the lowest proposed path DFT couldn't converge this step's saddle, so the barrier is only an estimate, which may be too high or too low. The top is no stationary point: DFT relaxed it with its reacting coordinates held where PET-MAD's path was highest, and with springs on any other bond within the adsorbate that was about to part. Its distances from the slab were held too, as a first relaxation slid away from that point or was otherwise unsound. ", "reaction_energy_eV": {"rev-vdW-DF2": 0.33, "r²SCAN+rVV10": 0.39, "optB88-vdW": 0.31, "RPBE": -0.3, "range": "0.69 eV, 208% of their mean size (0.08 eV without RPBE)", "signs": "differ, but only by RPBE's"}, "in_rev-vdW-DF2": {"apart": {"Ir(hfac)(CO)2*": "Ir to 3 Ir; C to 1 Ir (×4)", "O*": "O to 3 Ir", "Ir(CO)2*": "Ir to 3 Ir", "CF3C(O)2CHC(CF3)O*": "O to 1 Ir (×3); C to 1 Ir"}, "at_the_top": {"bonds_to_the_slab_Å": {"Ir1–Ir(s)": [2.7, 2.72, 2.8], "C4–Ir(s)": [2.02, 2.5], "O5–Ir(s)": [2.23], "O20–Ir(s)": [2.0, 2.0, 2.09]}, "own_bonds_Å": {"Ir1–C2": 1.85, "C2–O3": 1.16, "Ir1–C4": 1.88, "C4–O5": 1.24, "O6–C7": 1.24, "C7–C8": 1.43, "C8–C10": 1.42, "C10–O11": 1.24, "C10–C12": 1.56, "C12–F13": 1.35, "C12–F14": 1.35, "C12–F15": 1.36, "C7–C16": 1.56, "C16–F17": 1.36, "C16–F18": 1.35, "C16–F19": 1.34}, "bader_charge_e": -1.33, "bader_charges_e": {"Ir1": 0.57, "C2": 0.99, "O3": -1.07, "C4": 0.65, "O5": -1.05, "O6": -1.07, "C7": 0.91, "C8": -0.1, "C10": 0.91, "O11": -1.07, "C12": 1.75, "F13": -0.62, "F14": -0.63, "F15": -0.64, "C16": 1.74, "F17": -0.64, "F18": -0.62, "F19": -0.64, "O20": -0.78}, "work_function_eV": {"clean": 5.75, "with_it": 6.03}, "d_band_centre_of_the_bonded_atoms_when_clean_eV": -2.13, "largest_move_of_a_slab_atom_Å": 0.12, "wavenumbers_cm-1": "56i 47i 26 39 41 50 54 57 63 69 72 78 80 106 117 143 150 218 237 243 284 296 308 335 355 359 402 413 417 425 466 485 493 496 512 514 545 553 633 659 690 709 741 777 786 907 1036 1063 1096 1110 1115 1119 1190 1246 1446 1464 1500 1584 2004 3122"}}, "notes": ["Whatever has over nine atoms other than H is in a wider cell than the rest. Each energy is taken against its own cell's clean slab."], "run_times": ["a search for a fragment's poses with the learned potential PET-MAD (169 atoms): 2,943 s on 16 vCPUs (AMD EPYC).", "a search for a step's saddles with the learned potential PET-MAD (170 atoms): 10,625 s on 16 vCPUs (AMD EPYC).", "rev-vdW-DF2 search for a saddle and its ends in our DFT code, with the learned potential PET-MAD choosing the steps (170 atoms): 20,941 s on 16 vCPUs (Intel Xeon).", "rev-vdW-DF2 relaxation of a slab in our DFT code (150 atoms): 177 s on 16 vCPUs (AMD EPYC).", "a run of our DFT code that needed more memory, 2 runs (150 to 170 atoms): 260 to 538 s each on 16 vCPUs (AMD EPYC, Intel Xeon).", "rev-vdW-DF2 single point on a slab in our DFT code, with a search for lower electronic states, 2 runs (150 to 170 atoms): 962 to 1,470 s each on 32 vCPUs (AMD EPYC, Intel Xeon).", "r²SCAN+rVV10 single point on a slab in our DFT code, with a search for lower electronic states, 2 runs (150 to 170 atoms): 475 to 1,735 s each on 16 vCPUs (AMD EPYC, Intel Xeon).", "optB88-vdW single point on a slab in our DFT code, with a search for lower electronic states, 2 runs (150 to 170 atoms): 189 to 401 s each on 16 vCPUs (AMD EPYC, Intel Xeon).", "RPBE single point on a slab in our DFT code, with a search for lower electronic states, 2 runs (150 to 170 atoms): 123 to 369 s each on 16 vCPUs (AMD EPYC, Intel Xeon).", "rev-vdW-DF2 single point on a slab in our DFT code, with a search for lower electronic states (150 atoms): 111 s on 16 vCPUs (AMD EPYC).", "searches for saddles and their ends with a learned potential, and not DFT (170 atoms): 44 s on one shared H100.", "rev-vdW-DF2 relaxation of a held top in our DFT code, with the learned potential PET-MAD choosing the steps (170 atoms): 289 s on 16 vCPUs (AMD EPYC).", "rev-vdW-DF2 force constants of an adsorbate by finite differences in our DFT code, 4 runs (170 atoms): 2,136 to 3,497 s each on 16 vCPUs (AMD EPYC, Intel Xeon)."]}